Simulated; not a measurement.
{"title": "HF breaking the Si–Si dimer bond of (*Si)₂(*SiH)Si(OCH₃), on Si(100)-(2×1), with one H on each dimer atom", "sort": "cleavage of a dimer bond", "process": "chemical etching, by neutral molecules or atoms in a vacuum, with no ions, light or solvent", "equation": "(*Si)₂(*SiH)Si(OCH₃) + HF(g) → (*Si)₂SiF(OCH₃) + *SiH₂", "notation": "A star marks an atom that is bound to the rest of the solid, a dot a dangling bond, and (g) one molecule or atom in the gas.", "surface": "Si(100)-(2×1), with one H on each dimer atom. On the reacting Si atom, OCH₃ took the place of H.", "molecules": ["HF, hydrogen fluoride"], "series": [{"series": "A molecule breaks one of a surface atom's bonds (the proton's relay: none; the surface: Si(100)-(2×1), with one H on each dimer atom; the site: 1; the bond: to *SiH (a dimer bond); the atom's end groups: (OCH₃); the atom's bonds to the solid: 3)", "what_changes": "the etchant", "here": "HF"}, {"series": "A molecule breaks one of a surface atom's bonds (the etchant: HF; the proton's relay: none; the surface: Si(100)-(2×1), with one H on each dimer atom; the site: 1; the bond: to *SiH (a dimer bond); the atom's bonds to the solid: 3)", "what_changes": "the atom's end groups", "here": "(OCH₃)"}, {"series": "A molecule breaks one of a surface atom's bonds (the etchant: HF; the proton's relay: none; the atom's end groups: (OCH₃); the atom's bonds to the solid: 3; the kind of bond: one to the solid)", "what_changes": "the surface and its site", "here": "Si(100)-(2×1), with one H on each dimer atom; site 1; (*Si)₂(*SiH)Si(OCH₃); bond to *SiH (a dimer bond)"}], "method": {"slab": "The slab was cut from the bulk crystal, with 7 atomic layers and an H-capped back. The lowest 2 layers and their H are held. For this record DFT relaxed all but the 32 held atoms of the slab's 84 (Si₅₆CH₂₆O), in a periodic cell of 10.87 by 10.87 Å at 90° (1.18 nm²) that is 25 Å high. The cell's sides and the held atoms' places were set beforehand, with our DFT code, another plane-wave PAW code.", "dft": "Plane-wave PAW DFT in VASP 6.6.1, with a cutoff of 500 eV, a 2×2 mesh of k-points shifted from Γ by 0.5 and 0.5 of a step, Gaussian smearing of 0.01 eV and a dipole correction. Each gas is one molecule in a box, at the same cutoff. The PAW datasets are VASP's C_GW_new, F_GW_new, H_GW, O_GW_new and Si, whose projectors are applied in real space on slabs. Structures were converged on r²SCAN+rVV10's own forces, to 0.03 eV/Å unless a doubt says otherwise, by our optimiser, in which a learned potential only chooses the next point. Each energy is then a single point from a fresh start, with its total moment held at a whole number. Where a closed shell on a slab had orbitals that polarise easily, or a narrow gap, a start with opposed moments was tried too, and a triplet if that won, if the gap was narrow or, in r²SCAN+rVV10, if one atom had filled and empty levels close together. A molecule with a small gap was tried at other total moments. Other methods began from r²SCAN+rVV10's moments, and on a slab kept an open shell's total. The lowest state is given, and that search can miss a lower one. The values in HSE06-D3(BJ), rev-vdW-DF2 and RPBE are such single points on r²SCAN+rVV10's structures, and not those methods' own minima or saddles. RPBE has no dispersion term, so can put a state that dispersion binds, as it does a large adsorbed molecule, far too high. Short launches in RPBE start each run, seed its spins, and print the charges of r²SCAN+rVV10's orbitals, which they then hold still. Their energies and forces, of which VASP can warn, aren't used. HSE06's exact exchange is on VASP's coarser grid (PRECFOCK = Fast), which by an estimate puts about 1% of such cases off by 0.02 to 0.05 eV, or over 10% of a small value.", "search": "Paths were searched with the potential PET-MAD (PET-MAD-S 1.6, learned from r²SCAN without spin), with D3(BJ) added. From 1 choice of reacting atoms it relaxed 112 poses with the bonds half made, tried to climb from 16 of them to saddles, and drove the bonds from 10 other starts, and found 22 paths, repeats included. 3 of the lowest paths were then tried in DFT. The record gives one that runs downhill from the gas if there is one, and otherwise the lowest, preferring those without side reactions. Each saddle has a negative curvature in DFT, and was followed down on both sides. A lower path, or another reaction altogether, may exist. Any barrier between the gas and the path's start wasn't searched for in DFT. Beside those counts, a second search from 40 new starts, with another learned potential, offered DFT one further path. The path that is given came from it. The lowest product was also sought by a second search, from new starts.", "clusters": "A value “on a cluster” is the slab's in HSE06-D3(BJ), plus the named method's less HSE06-D3(BJ)'s on H15FOSi9, which is cut from each structure around the reacting atoms, with H on its 13 cut bonds. A gas is its own cluster. Those runs are PySCF's, all-electron and scalar-relativistic (X2C), with density fitting and no counterpoise correction. The functionals are in x2c-TZVPPall with added diffuse functions, and the VV10 and rVV10 terms are evaluated on densities that were converged without them. Whatever the cluster leaves out, such as most of a molecule's binding by dispersion, stays the hybrid's. As a test of the cut, the change from r²SCAN+rVV10 to HSE06-D3(BJ) in the barrier differs by 0.00 eV between cluster and slab, or 0% of that value. In six steps of deposition, ωB97M-V's values on a cluster lay a mean 0.07 eV (6%) from its values on the whole slab in our DFT code, mostly binding more, and 0.19 eV (25%) for one adsorption.", "zero_point_terms": "They are harmonic, from the vibrations of 10 atoms at and around the reacting bonds, with all the others held. DFT's are from central differences of 0.03 Å, which soften the turning of an X–H, so that a free H₂'s or HF's reads up to about 200i cm⁻¹. "}, "known_errors": ["Where 17 saddles from the same search were set against experiments, mostly for small molecules on silicon and metals, r²SCAN+rVV10's energy from the gas was off by 0.38 eV on average (70% of their mean size), and too low in 16. Against seven measured activation energies of eliminations from silanes, halodisilanes and germanes in the gas, r²SCAN+rVV10 with zero-point terms was off by 0.18 eV on average (8%), and missed our mark on the changes between like reactions (0.28 eV off, or about 100% of their mean size). On those molecules ωB97M-V (7%) and CCSD(T) (5%) met our marks. The highest step of one atom's removal didn't predict the measured activation energies of eight whole etches of Si and SiO₂, and missed our mark. Three of those, all by halogens or their atoms, had a stage for which no path to a stable product was found, and the other five were off by 0.8 eV on average (about 80%). These checks, and any counts of repeated searches, are from calculations in our DFT code, another code. The quickest 26 of 28 steps that were searched afresh in both codes had the same sort of outcome, though in one a search found only a part of the path. Their r²SCAN+rVV10 barriers and other energies differed by a mean 0.018 eV (under 2%), and by at most 0.05 eV but for two reaction energies (0.13 and 0.28 eV), whose searches probably found different products. The other 2 weren't compared.", "In a random 44 steps with a whole barrier, a harder search from another seed moved that by a mean 0.04 eV (3%), and lowered no highest saddle by over 0.05 eV, but in two it found only a barrier 0.3 or 0.5 eV (5 or 48%) higher. Of eight with a partial or stray path, it lowered one by 1.05 eV (75% of those barriers' mean). Of 11 with no barrier, it gave a saddle in one. ", "Energies are electronic ones, extrapolated to no smearing, with no zero-point, thermal or entropy terms and no spin–orbit coupling. They hold for this slab and coverage, and the slab's size wasn't varied for this case."], "doubts": ["This is the flat monohydride, whereas a wafer that was last cleaned in HF is rougher and richer in H."], "reacting_bonds": {"mechanism_searched": "The reacting Si atom gains F, and the Si atom from which it parts gains H.", "site_and_mechanism": "directly", "bonds_to_form": ["Si49–F85", "Si52–H86"], "bonds_to_break": ["F85–H86", "Si49–Si52"]}, "outcome": "One saddle was found on the path.", "values": [{"quantity": "barrier", "definition": "The energy of the saddle less that of the path's start.", "eV": {"r²SCAN+rVV10": 1.62, "HSE06-D3(BJ)": 1.78, "rev-vdW-DF2": 1.51, "RPBE": 1.62, "ωB97M-V on a cluster": 1.78}, "agreement": "The slab's 3 methods with dispersion span 0.27 eV, or 17% of r²SCAN+rVV10's value.", "zero_point_term_to_add_eV": {"r²SCAN+rVV10": -0.16}}, {"quantity": "saddle's energy from the gas", "definition": "The energy of the saddle less that of the reactants apart. It's negative where the saddle lies below the gas's level.", "eV": {"r²SCAN+rVV10": 1.12, "HSE06-D3(BJ)": 1.34, "rev-vdW-DF2": 1.05, "RPBE": 1.43, "ωB97M-V on a cluster": 1.35}, "agreement": "The slab's 3 methods with dispersion agree on the sign, and span 0.29 eV, or 26% of r²SCAN+rVV10's value. RPBE, without dispersion, has the same sign as r²SCAN+rVV10.", "zero_point_term_to_add_eV": {"r²SCAN+rVV10": -0.08}}, {"quantity": "reverse barrier", "definition": "The energy of the saddle less that of the path's end.", "eV": {"r²SCAN+rVV10": 2.64, "HSE06-D3(BJ)": 2.66, "rev-vdW-DF2": 2.4, "RPBE": 2.34, "ωB97M-V on a cluster": 2.91}, "agreement": "The slab's 3 methods with dispersion span 0.26 eV, or 10% of r²SCAN+rVV10's value.", "zero_point_term_to_add_eV": {"r²SCAN+rVV10": -0.12}}, {"quantity": "adsorption energy", "definition": "The energy of the path's start less that of the reactants apart. It's negative where the gas binds, before it reacts. Only places near the reacting sites were searched.", "eV": {"r²SCAN+rVV10": -0.5, "HSE06-D3(BJ)": -0.44, "rev-vdW-DF2": -0.47, "RPBE": -0.19, "ωB97M-V on a cluster": -0.43}, "agreement": "The slab's 3 methods with dispersion agree on the sign, and span 0.06 eV, or 12% of r²SCAN+rVV10's value. RPBE, without dispersion, has the same sign as r²SCAN+rVV10.", "zero_point_term_to_add_eV": {"r²SCAN+rVV10": 0.08}}, {"quantity": "reaction energy", "definition": "The energy of the path's end less that of the reactants apart. It's negative where the step releases energy. The product is the minimum in which this path ends, and may not be the lowest.", "eV": {"r²SCAN+rVV10": -1.52, "HSE06-D3(BJ)": -1.32, "rev-vdW-DF2": -1.36, "RPBE": -0.91, "ωB97M-V on a cluster": -1.56}, "agreement": "The slab's 3 methods with dispersion agree on the sign, and span 0.20 eV, or 13% of r²SCAN+rVV10's value. RPBE, without dispersion, has the same sign as r²SCAN+rVV10.", "zero_point_term_to_add_eV": {"r²SCAN+rVV10": 0.03}}], "rate_constants": {"about": "log₁₀ of rates in s⁻¹ over one saddle at one site, by harmonic transition-state theory. Each takes its method's energies, and r²SCAN+rVV10's quantum vibrations of the atoms that the zero-point terms cover, with those under 50 cm⁻¹ raised to that. The spread is that of the methods with dispersion. It isn't the whole error, since tunnelling, other paths, anharmonic motion and the other atoms' entropy are left out. None is given where a barrier is too low for the theory, or from a molecule that the method binds by under 3kT. They haven't been checked against measurements, and aren't rates of growth or etching.", "tables": [{"of": "From the gas over the saddle. It's for a free site and an ideal gas at 1 Torr, and holds while adsorbed molecules mostly desorb again. None is given where they would mostly fill the site.", "rates": [{"celsius": 25, "log10_per_second": {"r²SCAN+rVV10": -14.4, "HSE06-D3(BJ)": -18.1, "rev-vdW-DF2": -13.2, "RPBE": -19.6, "ωB97M-V on a cluster": -18.3}, "spread_in_decades": 5.1}, {"celsius": 250, "log10_per_second": {"r²SCAN+rVV10": -6.9, "HSE06-D3(BJ)": -9.0, "rev-vdW-DF2": -6.2, "RPBE": -9.9, "ωB97M-V on a cluster": -9.1}, "spread_in_decades": 2.9}, {"celsius": 600, "log10_per_second": {"r²SCAN+rVV10": -2.8, "HSE06-D3(BJ)": -4.1, "rev-vdW-DF2": -2.4, "RPBE": -4.6, "ωB97M-V on a cluster": -4.1}, "spread_in_decades": 1.7}]}, {"of": "From the path's start over the saddle. The molecule can desorb instead, so this doesn't rank gases by how readily they react.", "rates": [{"celsius": 25, "log10_per_second": {"r²SCAN+rVV10": -12.3, "HSE06-D3(BJ)": -15.0, "rev-vdW-DF2": -10.6, "RPBE": -12.3, "ωB97M-V on a cluster": -15.1}, "spread_in_decades": 4.5}, {"celsius": 250, "log10_per_second": {"r²SCAN+rVV10": -1.6, "HSE06-D3(BJ)": -3.1, "rev-vdW-DF2": -0.6, "RPBE": null, "ωB97M-V on a cluster": -3.2}, "spread_in_decades": 2.6}, {"celsius": 600, "log10_per_second": {"r²SCAN+rVV10": 4.2, "HSE06-D3(BJ)": 3.2, "rev-vdW-DF2": 4.7, "RPBE": null, "ωB97M-V on a cluster": 3.2}, "spread_in_decades": 1.5}]}, {"of": "Backwards from the path's end over the saddle.", "rates": [{"celsius": 25, "log10_per_second": {"r²SCAN+rVV10": -30.0, "HSE06-D3(BJ)": -30.4, "rev-vdW-DF2": -26.0, "RPBE": -24.9, "ωB97M-V on a cluster": -34.6}, "spread_in_decades": 8.6}, {"celsius": 250, "log10_per_second": {"r²SCAN+rVV10": -11.5, "HSE06-D3(BJ)": -11.7, "rev-vdW-DF2": -9.2, "RPBE": -8.6, "ωB97M-V on a cluster": -14.1}, "spread_in_decades": 4.9}, {"celsius": 600, "log10_per_second": {"r²SCAN+rVV10": -1.6, "HSE06-D3(BJ)": -1.7, "rev-vdW-DF2": -0.2, "RPBE": 0.2, "ωB97M-V on a cluster": -3.1}, "spread_in_decades": 2.9}]}]}, "notes": ["A separate search over sites and conformers found no product of this equation alone that lies more than 0.05 eV below this path's."], "states": {"about": "All of these are r²SCAN+rVV10's, unless a key names another method. An atom's number is its place in the cell, and a bonded neighbour is any atom within about 1.3 times the sum of the covalent radii, which at a saddle can be a mere contact. Energies count from the surface before the step, with any arriving gas far away. An imaginary wavenumber is from DFT's curvature along a direction that the optimiser's model gave, so its size is roughly a lower limit. Stiff vibrations are the harmonic ones above 1300 cm⁻¹, of the atoms around the reacting bonds alone. A slab's gap and edges are those of the whole thin slab at its k-points, surface states and underside included, so they aren't the material's own. Those points omit Γ, so they can overstate even the slab's gap, and serve only to compare states. Where a molecule has no bound empty level, its LUMO is a state of its box. The dipole is the whole cell's, and is positive where its positive end is on top. Bader's charges are left out where their basins were doubtful, and on a slab with covalent bonds between like atoms, where their signs can mislead. Hirshfeld's are on another scale, and are usually several times smaller. ", "in_order": [{"state": "the surface before the step", "is": "a minimum", "lengths_Å": {"Si49–Si52": 2.4}, "stiff_vibrations_per_cm": [2160], "bonded_neighbours_Å": {"Si49": "O80 1.65, Si41 2.37, Si48 2.37, Si52 2.40", "Si52": "H75 1.49, Si43 2.35, Si44 2.35, Si49 2.40"}, "hirshfeld_charges_e": {"Si49": 0.17, "Si52": 0.07}, "gap_eV": {"r²SCAN+rVV10": 1.65, "HSE06-D3(BJ)": 2.08}, "band_edges_from_the_vacuum_eV": {"r²SCAN+rVV10": {"highest_filled": -5.19, "lowest_empty": -3.55}, "HSE06-D3(BJ)": {"highest_filled": -5.47, "lowest_empty": -3.39}}, "dipole_e_Å": 0.07}, {"state": "the arriving gas", "is": "a molecule of HF", "lengths_Å": {"F85–H86": 0.92}, "stiff_vibrations_per_cm": [4055], "bonded_neighbours_Å": {"F85": "H86 0.92", "H86": "F85 0.92"}, "hirshfeld_charges_e": {"F85": -0.22, "H86": 0.22}, "homo_lumo_gap_eV": {"r²SCAN+rVV10": 9.72, "HSE06-D3(BJ)": 10.73}}, {"state": "the path's start", "is": "a minimum", "energy_eV": -0.5, "lengths_Å": {"Si49–F85": 3.33, "Si52–H86": 3.25, "F85–H86": 0.95, "Si49–Si52": 2.4}, "stiff_vibrations_per_cm": [2179, 3322], "bonded_neighbours_Å": {"Si49": "O80 1.69, Si48 2.36, Si41 2.36, Si52 2.40", "Si52": "H75 1.49, Si43 2.35, Si44 2.35, Si49 2.40", "F85": "H86 0.95", "H86": "F85 0.95"}, "hirshfeld_charges_e": {"Si49": 0.17, "Si52": 0.07, "F85": -0.22, "H86": 0.12}, "gap_eV": {"r²SCAN+rVV10": 1.66, "HSE06-D3(BJ)": 2.09}, "dipole_e_Å": -0.07}, {"state": "the saddle", "is": "a saddle", "energy_eV": 1.12, "lengths_Å": {"Si49–F85": 2.12, "Si52–H86": 1.84, "F85–H86": 1.11, "Si49–Si52": 3.09}, "angles_deg": {"H86–F85–Si49": 70, "Si52–Si49–F85": 66, "F85–H86–Si52": 172, "Si49–Si52–H86": 40}, "imaginary_wavenumber_per_cm": 603, "stiff_vibrations_per_cm": [1367, 2109], "bonded_neighbours_Å": {"Si49": "O80 1.64, F85 2.12, Si41 2.35, Si48 2.37", "Si52": "H75 1.50, H86 1.84, Si43 2.33, Si44 2.34", "F85": "H86 1.11, Si49 2.12", "H86": "F85 1.11, Si52 1.84"}, "hirshfeld_charges_e": {"Si49": 0.26, "Si52": 0.04, "F85": -0.15, "H86": 0.04}, "gap_eV": {"r²SCAN+rVV10": 1.72, "HSE06-D3(BJ)": 2.15}, "dipole_e_Å": 0.07}, {"state": "the path's end", "is": "a minimum", "energy_eV": -1.52, "lengths_Å": {"Si49–F85": 1.61, "Si52–H86": 1.48, "F85–H86": 2.39, "Si49–Si52": 4.19}, "stiff_vibrations_per_cm": [2163, 2238], "bonded_neighbours_Å": {"Si49": "F85 1.61, O80 1.64, Si48 2.34, Si41 2.35", "Si52": "H86 1.48, H75 1.49, Si43 2.35, Si44 2.35", "F85": "Si49 1.61", "H86": "Si52 1.48"}, "hirshfeld_charges_e": {"Si49": 0.3, "Si52": 0.12, "F85": -0.18, "H86": -0.07}, "gap_eV": {"r²SCAN+rVV10": 1.71, "HSE06-D3(BJ)": 2.15}, "dipole_e_Å": 0.11}]}, "structures": {"about": "Positions in Å of the reacting groups and the atoms that hold them, with the vacuum along +z. The minima and saddles are r²SCAN+rVV10's. The slab is periodic in its plane, so two bonded atoms may be printed a cell apart.", "the path's start": "Si41 4.16 6.72 13.72; Si43 4.00 1.42 13.71; Si44 6.73 4.16 13.73; Si48 1.42 4.00 13.72; Si49 3.26 4.88 14.90; Si52 4.96 3.19 14.93; H75 5.30 2.81 16.34; O80 2.93 5.25 16.51; F85 5.29 5.49 17.47; H86 4.37 5.41 17.24", "the saddle": "Si41 4.17 6.77 13.72; Si43 3.99 1.41 13.71; Si44 6.73 4.13 13.73; Si48 1.44 3.98 13.73; Si49 2.93 5.27 15.04; Si52 5.07 3.04 14.98; H75 5.69 2.39 16.18; O80 1.84 5.90 16.09; F85 4.30 5.33 16.67; H86 4.50 4.43 16.05", "the path's end": "Si41 4.14 6.77 13.72; Si43 4.03 1.39 13.74; Si44 6.76 4.12 13.74; Si48 1.37 4.02 13.72; Si49 2.69 5.45 15.01; Si52 5.65 2.49 15.04; H75 6.70 1.45 15.24; O80 1.70 6.37 15.94; F85 3.59 4.60 16.04; H86 5.24 2.91 16.40"}, "run_times": ["relaxations with the learned potential PET-MAD and D3(BJ) (84 atoms): 124 s on 8 vCPUs (AMD EPYC).", "search for the step's paths with the learned potential PET-MAD and D3(BJ) (86 atoms): 2,299 s on 16 vCPUs (AMD EPYC).", "starts for a second search with the learned potential PET-MAD and D3(BJ) (86 atoms): 218 s on 8 vCPUs (AMD EPYC).", "searches for saddles and their ends with a learned potential, and not DFT (86 atoms): 72 s on one shared H100.", "single points on a second search's paths with the learned potential PET-MAD and D3(BJ) (86 atoms): 36 s on 4 vCPUs (AMD EPYC).", "search for the lowest product with the learned potential PET-MAD and D3(BJ) (86 atoms): 322 s on 16 vCPUs (AMD EPYC).", "first guesses at the step's saddles with the learned potential PET-MAD and D3(BJ) (86 atoms): 284 s on 16 vCPUs (AMD EPYC).", "relaxations with a learned potential, and not DFT (86 atoms): 35 s on one shared H100.", "checks of the proposed structures with the learned potential PET-MAD and D3(BJ) (86 atoms): 19 s on 8 vCPUs (AMD EPYC).", "single points of a molecule or a capped cluster in HSE06-D3(BJ), ωB97M-V, r²SCAN+rVV10, in a triple-zeta basis, in PySCF, 4 runs (24 to 26 atoms): 197 to 256 s each on 16 vCPUs (AMD EPYC, Intel Xeon).", "single points of a molecule or a capped cluster in HSE06-D3(BJ), ωB97M-V, r²SCAN+rVV10, in a triple-zeta basis, in PySCF (2 atoms): 10 s on 8 vCPUs (AMD EPYC)."]}